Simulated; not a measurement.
{"formula": "C8H12BrN3O3S", "space_group": "P2_1", "property": "Bader charges", "method": {"name": "r²SCAN+rVV10, with Bader's analysis of the density", "program": "our DFT code", "known_error": "In our tests on over 100 crystals, our DFT code's and VASP's mean charges of an element differed by 0.01 e in the median, and by about 0.3 e at most, in perchlorates, where our DFT code's match a calculation with all the electrons."}, "notes": ["Sites are numbered by element in the order of the structure's list, and are given only where an element's atoms differ by 0.05 e or more.", "A Bader charge is not an oxidation state: in a salt it's usually smaller, and in an alloy it also counts how the atoms share the space.", "Our own script averages the atoms' charges, and gives any maximum of the density on a bond between two like atoms of a non-metal or metalloid to those atoms.", "The remaining notes are on the crystal's structure and ground state.", "In a crystal of molecules, the gap in r²SCAN+rVV10 was typically 35 to 45% narrower than by G₀W₀ in our tests."], "values": {"mean_charges_e": {"C": 0.67, "H": 0.24, "O": -1.18, "N": -1.31, "S": 0.02, "Br": -0.74}, "charges_of_unlike_sites_e": {"C1": 2.0, "C2": 0.09, "C3": -0.1, "C4": 0.43, "C5": 1.17, "C6": 0.84, "C7": 0.35, "C8": 0.55, "H1": 0.13, "H2": 0.09, "H3": 0.07, "H4": 0.15, "H5": 0.5, "H6": 0.62, "H7": 0.5, "H8": 0.14, "H9": 0.04, "H10": 0.03, "H11": 0.49, "H12": 0.09, "O1": -1.25, "O2": -1.11, "O3": -1.18}, "mean_basin_volumes_Å3": {"C": 7.6, "H": 4.9, "O": 15.7, "N": 13.0, "S": 25.9, "Br": 40.1}}, "structure": {"cell": {"a": 5.515, "b": 12.191, "c": 8.327, "beta": 104.14}, "sites": [["C", "2a", 0.0034, 0, 0.1725], ["C", "2a", 0.0261, 0.228, 0.1352], ["C", "2a", 0.1009, 0.4895, 0.4781], ["C", "2a", 0.1217, 0.6815, 0.7753], ["C", "2a", 0.1695, 0.158, 0.0596], ["C", "2a", 0.2764, 0.5203, 0.6437], ["C", "2a", 0.3949, 0.6356, 0.4473], ["C", "2a", 0.4793, 0.7532, 0.4405], ["H", "2a", 0.0334, 0.3158, 0.1203], ["H", "2a", 0.0784, 0.9581, 0.5099], ["H", "2a", 0.1907, 0.4294, 0.4142], ["H", "2a", 0.2425, 0.7301, 0.7189], ["H", "2a", 0.2386, -0.0037, 0.0147], ["H", "2a", 0.2751, 0.8183, 0.2365], ["H", "2a", 0.3504, 0.2747, 0.9618], ["H", "2a", 0.3699, 0.4484, 0.7091], ["H", "2a", 0.3199, 0.2565, 0.5025], ["H", "2a", 0.3836, 0.8077, 0.51], ["H", "2a", 0.414, 0.1393, 0.9147], ["H", "2a", 0.4906, 0.5832, 0.3753], ["O", "2a", 0.0029, 0.9005, 0.1957], ["O", "2a", 0.4531, 0.5958, 0.6159], ["O", "2a", 0.4414, 0.7857, 0.2729], ["N", "2a", 0.1325, 0.5712, 0.7548], ["N", "2a", 0.1408, 0.048, 0.0755], ["N", "2a", 0.3265, 0.1929, 0.9753], ["S", "2a", 0.0615, 0.6168, 0.3646], ["Br", "2a", 0.4824, 0.9388, 0.8545]], "relaxed_in": "r²SCAN+rVV10", "starting_structure": "a measured one from the Crystallography Open Database"}, "ground_state": {"method": "r²SCAN+rVV10", "program": "our DFT code", "energy_above_hull_meV_per_atom": 202, "magnetic_order": "none"}, "run_times": {"this_property": ["Our DFT code, r²SCAN+rVV10 single point with Bader charges (56 atoms, 90 k-points): 42 s on 16 vCPUs (AMD EPYC)."]}}